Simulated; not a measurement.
{"formula": "MgCr2O4", "space_group": "Cmcm", "property": "relaxed structure and ground state", "method": {"name": "revPBE", "program": "dft", "in_general": "The crystal is relaxed with density functional theory in a plane-wave PAW code, using revPBE, a GGA functional, with spin. DFT starts from a learned potential's guess (PET-MAD or PET-OMat) where that lies near the starting structure, and from the starting structure too where the guess goes far. A few collinear magnetic orders are tried wherever a moment survives, and the relaxation keeps the starting symmetry unless such an order lowers it. All this is at 0 K, for perfectly ordered crystals, without zero-point energy, spin–orbit coupling, a Hubbard U or long-range dispersion forces."}, "structure": {"cell": {"a": 2.881, "b": 9.615, "c": 9.822}, "sites": [["Mg", "4c", 0, 0.1117, 0.25], ["Cr", "8f", 0, 0.3676, 0.0712], ["O", "4a", 0, 0, 0], ["O", "4c", 0, 0.4612, 0.25], ["O", "8f", 0, 0.2713, 0.6136]], "relaxed_in": "revPBE", "starting_structure": "a calculated one from the Materials Project", "before_relaxation": {"space_group": "Cmcm", "cell": {"a": 2.926, "b": 9.672, "c": 9.829}, "sites": [["Mg", "4c", 0, 0.1092, 0.25], ["Cr", "8f", 0, 0.3668, 0.0717], ["O", "4a", 0, 0, 0], ["O", "4c", 0, 0.4633, 0.25], ["O", "8f", 0, 0.2703, 0.6136]]}}, "values": {"volume_Å3_per_atom": 9.72, "density_g_per_cm3": 4.7, "formation_energy_eV_per_atom": -1.987, "band_gap_eV": 1.16, "least_direct_gap_eV": 1.3, "magnetic_order": "antiferromagnetic", "net_spin_moment_μB_per_formula_unit": 0.0, "largest_atomic_spin_moment_μB": 2.31}, "notes_on_the_results": {"notes": ["Relaxed MgCr₂O₄: space group Cmcm, 14 atoms in the primitive cell, 9.72 Å³ per atom, 4.70 g/cm³", "Neighbours: Mg has 8 O (2 at 2.04, 4 at 2.27 and 2 at 2.68 Å). Cr has 6 O at 1.97 to 2.05 Å [CrO₆ octahedron, angles 83 to 97°]. O1 has 4 Cr at 2.05 Å and 2 Mg at 2.68 Å. O2 has 2 Cr at 1.97 Å and 2 Mg at 2.04 Å. O3 has 3 Cr (2 at 2.01 and 1 at 2.04 Å) and 2 Mg at 2.27 Å. The shortest Mg–Mg distance is 2.88 Å, Cr–Cr 2.88 Å and Mg–Cr 3.02 Å.", "Formation energy: −1.987 eV per atom, from hcp Mg (space group P6_3/mmc), antiferromagnetic bcc Cr (space group Im-3m) and O₂ molecules.", "Magnetism: antiferromagnetic, with no net moment. Spins are opposed in all of the Cr–Cr pairs at 2.88 Å and in all at 2.90 Å. The pairs that O bridges at over 140° are Cr–O–Cr at 4.09 Å (180°), all parallel. The moments within atomic spheres, whose radii are about 0.4 of each atom's shortest bond and so grow with it, are Cr ±2.31 μB.", "This is the lowest state found from 14 collinear starts. On the structure relaxed from parallel spins, rougher runs with fewer k-points give the states these energies in meV per Cr, by the share of Cr–Cr pairs that are opposed: this order (all at 2.93 Å, all at 2.94 Å, none at 3.49 Å and none at 4.15 Å), −79; all at 2.93 Å, none at 2.94 Å, none at 3.49 Å and all at 4.15 Å, −76; all at 2.93 Å, all at 2.94 Å, all at 3.49 Å and none at 4.15 Å, −74; all at 2.93 Å, none at 2.94 Å, all at 3.49 Å and all at 4.15 Å, −72; parallel, 0. With each relaxed and with the full k-points, this state lies 96 meV per Cr below parallel spins. The list leaves out further states, from −49 up.", "This order strains the crystal by up to 0.3% and shifts atoms by up to 0.02 Å, which is averaged out in the structure above.", "Band gap (revPBE): 1.16 eV, indirect. The least direct gap is 1.30 eV. That is in the zone of the magnetic cell, which is twice as large as the crystal's primitive cell and folds its bands."]}, "run_times": {"this_calculation": ["revPBE single point, 19 runs: from 4 s (14 atoms, 80 k-points, light settings) to 15 s (14 atoms, 324 k-points, spin-polarised) on 4 vCPUs (AMD EPYC), summing to 2.6 min.", "revPBE single point, 3 runs (28 atoms, spin-polarised): from 11 s to 32 s (both of those: 160 k-points) on 16 vCPUs, summing to 58 s.", "revPBE relaxation, 4 runs (spin-polarised, 6 steps): from 8 s (14 atoms, 180 k-points) to 17 s (28 atoms, 90 k-points) on 16 vCPUs (AMD EPYC), summing to 46 s.", "revPBE single point with band energies, 4 runs (28 atoms, 160 k-points, spin-polarised): from 13 s (bands at 37 k-points) to 26 s (bands at 10 k-points) on 16 vCPUs (AMD EPYC), summing to 73 s.", "Together these used 58 vCPU-minutes."]}}